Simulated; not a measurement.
{"formula": "Tl2Pd3PtS6", "space_group": "P-3m1", "property": "relaxed structure and formation energy", "method": {"name": "r²SCAN", "program": "our DFT code", "known_error": "On compounds other than oxides and halides in our tests, it missed measured formation enthalpies by 0.06 eV per atom and volumes by 1.6% on average. Its competing phases and elements may have used any of our builds. Put on one zero, their energies agreed within 0.13 meV per atom in nine of ten, but about one magnetic run in fifty ended in another state."}, "notes": ["A learned potential took the relaxation's first steps, and DFT finished it. No distortion of lower symmetry was looked for, except any that an order of spins or orbitals brings, so the crystal may be unstable against one.", "The values with spin–orbit coupling rest on a further run, with no atom moved. All the others leave it out. In our tests on six compounds, our DFT code and VASP differed by 0.01 eV per atom on average in the coupling's effect on the formation energy.", "The hull is built from a list of measured and predicted phases of these elements, in the same method. Most of those were relaxed by a learned potential and then loosely by DFT, which in a few left the potential's cell as it was.", "In our tests the cohesive energies of 22 transition metals missed by 0.4 eV per atom on average, and a compound carries its elements' errors in proportion.", "Without spin–orbit coupling, which lowers free atoms of Tl, Pb, Bi and Po, the cohesive energy is too high.", "Our list of phases has no other structure of this formula, so none was compared."], "caution": "Some of these results are doubtful; see the notes after them.", "values": {"formation_energy_eV_per_atom": -0.495, "energy_above_hull_meV_per_atom": 0, "cohesive_energy_eV_per_atom": 3.82, "band_gap_eV": 0.9, "gap_is_direct": false, "least_direct_gap_eV": 1.25, "density_g_per_cm3": 6.99, "volume_Å3_per_atom": 22.08, "magnetic_order": "none", "formation_energy_with_spin_orbit_eV_per_atom": -0.474, "band_gap_with_spin_orbit_eV": 0.87, "least_direct_gap_with_spin_orbit_eV": 1.19, "dimensions_of_bonding": 3, "is_polar": false, "nearest_neighbours_Å": {"Pd–S": 2.36, "Pt–S": 2.4, "Tl–Pd": 3.1}, "neighbours": {"Tl": "3 Pd at 3.10 Å and 3 S at 3.28 Å [6 more S at 3.71 Å]", "Pd": "4 S at 2.36 Å and 2 Tl at 3.10 Å [PdS₄ square, angles 85 to 95°]", "Pt": "6 S at 2.40 Å [PtS₆ octahedron, angles 83 to 97°]", "S": "2 Pd at 2.36 Å, 1 Pt at 2.40 Å and 1 Tl at 3.28 Å"}, "shortest_distances_of_other_pairs_Å": {"Pd–Pd": 3.53, "Pd–Pt": 3.53}, "lowest_mixture_of_other_formulas": [{"formula": "TlPd2S3", "space_group": "P-3m1", "share_of_atoms": 0.75, "formation_energy_eV_per_atom": -0.455, "structure_is_by_analogy": true}, {"formula": "TlPt2S3", "space_group": "P-3m1", "share_of_atoms": 0.25, "formation_energy_eV_per_atom": -0.549, "structure_is_from": "the Materials Project"}], "energy_above_that_mixture_meV_per_atom": -17}, "structure": {"cell": {"a": 7.066, "c": 6.127}, "sites": [["Tl", "2d", "1/3", "2/3", 0.3802], ["Pd", "3e", 0.5, 0, 0], ["Pt", "1a", 0, 0, 0], ["S", "6i", 0.1691, 0.8309, 0.8033]], "relaxed_in": "r²SCAN", "before_relaxation": {"source": "a calculated one from the Open Quantum Materials Database", "space_group": "P-3m1", "cell": {"a": 7.142, "c": 6.138}, "sites": [["Tl", "2d", "1/3", "2/3", 0.3807], ["Pd", "3e", 0.5, 0, 0], ["Pt", "1a", 0, 0, 0], ["S", "6i", 0.1691, 0.8309, 0.8053]]}}, "notes_on_the_results": {"notes": ["Through its 3 S, Tl shares edges with 3 Pd, and corners with 3 Pt. Through its 4 S, Pd shares edges with 2 Tl and 2 Pt, and corners with 4 Pd (Pd–S–Pd 97°). Through its 6 S, Pt shares edges with 6 Pd, and corners with 6 Tl.", "The formation energy is relative to hcp Tl, fcc Pd (ferromagnetic in r²SCAN, unlike the real metal; the moments lower that metal by about 10 meV per Pd atom), fcc Pt and orthorhombic S₈.", "The relaxed crystal is itself among the listed phases, one from OQMD.", "No moments survive from a start with parallel spins.", "The band gap is indirect, from M to H. The least direct gap lies at a point near k = (0.29, 0.29, 0.5). Here k is in the reciprocal axes of the conventional cell.", "Without spin–orbit coupling, a narrow gap in r²SCAN of a compound of Sb, Te, Hg or Tl can be too wide as well as too narrow."]}, "run_times": {"relaxation_and_ground_state": ["The learned potential PET-MAD, first guess at the structure, which DFT may not use (12 atoms): 13 s on 4 vCPUs (AMD EPYC).", "Our DFT code, r²SCAN single point, 2 runs (12 atoms, 48 k-points): 12 s and 18 s (spin-polarised) on 4 vCPUs (Intel Xeon).", "Our DFT code, r²SCAN relaxation (12 atoms, 80 k-points, 7 steps): 28 s on 4 vCPUs (Intel Xeon).", "Our DFT code, r²SCAN relaxation (12 atoms, 162 k-points, 2 steps): 6 s on 16 vCPUs (Intel Xeon).", "Our DFT code, r²SCAN single point with band energies (12 atoms, 5×5×5 k-mesh, bands at 95 k-points): 13 s on 16 vCPUs (Intel Xeon).", "Our DFT code, r²SCAN single point with band energies, 3 runs (12 atoms, 5×5×5 k-mesh): from 16 s (bands at 21 k-points) to 37 s (bands at 42 k-points) on 4 vCPUs (Intel Xeon), summing to 78 s.", "Our DFT code, r²SCAN+SOC single point with band energies (12 atoms, 48 k-points, bands at 11 k-points): 16 s on 16 vCPUs (Intel Xeon).", "Together these used 19 vCPU-minutes."]}}